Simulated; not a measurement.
{"formula": "Co4ZnGa3", "space_group": "R-3m", "property": "magnetic moments under pressure", "method": {"name": "r²SCAN, from cells of slightly less and more volume with the shape and atoms relaxed, at 0 K", "program": "dft", "known_error": "In our tests of r²SCAN on three strongly magnetic metals, the net moment's fall with pressure was within 12% of the measured one in two of them, but three times too small in YFe₂, and in 29 crystals whose d ln m/d ln V was 1 or more, another meta-GGA found no magnetic order in half, and typically differed by a factor of two in the rest."}, "notes": ["The remaining notes are on the crystal's structure and ground state.", "r²SCAN puts the magnetic metals Cr, Fe and Co too low in energy beside many of their compounds, so one that has been made can seem unstable, most of all where that element is among its competing phases."], "caution": "The crystal's structure or ground state is in some doubt; see the notes after the results.", "values": {"log_moment_slope_with_log_volume": 7.73, "hydrostatic_bulk_modulus_GPa": 160}, "structure": {"cell": {"a": 4.03, "c": 19.759}, "sites": [["Co", "6c", 0, 0, 0.1263], ["Co", "6c", 0, 0, 0.3763], ["Zn", "3a", 0, 0, 0], ["Ga", "3b", 0, 0, 0.5], ["Ga", "6c", 0, 0, 0.2519]], "relaxed_in": "r²SCAN", "starting_structure": "a guess, made by putting other elements into another crystal's structure, and relaxing or resizing it with learned potentials"}, "ground_state": {"method": "r²SCAN", "program": "dft", "energy_above_hull_meV_per_atom": 22, "magnetic_order": "antiferromagnetic"}, "notes_on_the_results": {"notes": ["With 2% less and more volume (steps of 0.02 in ln V), and the shape and atoms relaxed, in the same magnetic order, the pressure changes by +3.38 and −3.01 GPa, which is a bulk modulus of 160 GPa. Each 1% of volume changes a by 0.33% and c by 0.34%.", "The integral of the spin density's size, which is 0.37 μB per atom, changes by −15.86% when squeezed and by +15.07% when stretched, so d ln m/d ln V is 7.73.", "The remaining notes are on the crystal's structure and ground state.", "DFT often gives a metal weak moments that the real one lacks, so this one's may not be real.", "In its magnetic order, a distortion strains the crystal by up to 1.1%, which is averaged out in the structure that is given."]}, "run_times": {"this_property": ["r²SCAN relaxation in a fixed cell, 7 runs (16 atoms, 432 k-points, spin-polarised): from 44 s (3 steps) to 71 s (1 step) on 16 vCPUs, summing to 6.0 min."]}}